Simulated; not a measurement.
{"formula": "ScHfZr2As4", "space_group": "P2/m", "property": "relaxed structure and formation energy", "method": {"name": "r²SCAN", "program": "dft", "known_error": "On compounds other than oxides and halides in our tests, it missed measured formation enthalpies by 0.06 eV per atom and volumes by 1.6% on average. Its competing phases and elements may have used any of our builds. Put on one zero, their energies agreed within 0.13 meV per atom in nine of ten, but about one magnetic run in fifty ended in another state."}, "notes": ["A learned potential took the relaxation's first steps, and DFT finished it. No distortion of lower symmetry was looked for, except any that an order of spins or orbitals brings, so the crystal may be unstable against one.", "The values with spin–orbit coupling rest on a further run, with no atom moved. All the others leave it out.", "The hull is built from a list of measured and predicted phases of these elements, in the same method. Most of those were relaxed by a learned potential and then loosely by DFT, which in a few left the potential's cell as it was.", "In our tests the cohesive energies of 22 transition metals missed by 0.4 eV per atom on average, and a compound carries its elements' errors in proportion.", "The states at the Fermi level are averaged over about 0.1 eV.", "A label such as Zr1 counts that element's sites, in the structure's order.", "Our list of phases has no other structure of this formula, so none was compared."], "structure": {"cell": {"a": 6.66, "b": 3.84, "c": 6.677, "beta": 109.31}, "sites": [["Sc", "1a", 0, 0, 0], ["Hf", "1e", 0.5, 0.5, 0], ["Zr", "1f", 0, 0.5, 0.5], ["Zr", "1g", 0.5, 0, 0.5], ["As", "2m", 0.2518, 0, 0.7543], ["As", "2n", 0.2492, 0.5, 0.2462]], "relaxed_in": "r²SCAN", "before_relaxation": {"source": "a calculated one from the Alexandria database", "space_group": "P2/m", "cell": {"a": 6.682, "b": 3.852, "c": 6.705, "beta": 109.39}, "sites": [["Sc", "1a", 0, 0, 0], ["Hf", "1e", 0.5, 0.5, 0], ["Zr", "1f", 0, 0.5, 0.5], ["Zr", "1g", 0.5, 0, 0.5], ["As", "2m", 0.2516, 0, 0.7546], ["As", "2n", 0.2487, 0.5, 0.2455]]}}, "values": {"formation_energy_eV_per_atom": -1.318, "energy_above_hull_meV_per_atom": 41, "cohesive_energy_eV_per_atom": 5.47, "band_gap_eV": 0.0, "states_at_fermi_level_per_eV_per_atom": 0.43, "unenhanced_sommerfeld_coefficient_mJ_per_K2_per_mol_of_atoms": 1.01, "density_g_per_cm3": 7.27, "volume_Å3_per_atom": 20.14, "magnetic_order": "none", "formation_energy_with_spin_orbit_eV_per_atom": -1.318, "band_gap_with_spin_orbit_eV": 0.0, "states_at_fermi_level_with_spin_orbit_per_eV_per_atom": 0.43, "dimensions_of_bonding": 3, "is_polar": false, "nearest_neighbours_Å": {"Hf–As": 2.7, "Sc–As": 2.71, "Zr–As": 2.73}, "neighbours": {"Sc": "6 As at 2.71 Å [ScAs₆ octahedron]", "Hf": "6 As at 2.70 Å [HfAs₆ octahedron]", "Zr1": "6 As at 2.74 Å [ZrAs₆ octahedron]", "Zr2": "6 As at 2.73 Å [ZrAs₆ octahedron]", "As1": "2 Hf at 2.70 Å, 1 Sc at 2.71 Å and 3 Zr (1 at 2.73 and 2 at 2.74 Å)", "As2": "1 Hf at 2.70 Å, 2 Sc at 2.71 Å and 3 Zr (2 at 2.73 and 1 at 2.74 Å)"}, "shortest_distances_of_other_pairs_Å": {"Sc–Sc": 3.84, "Hf–Hf": 3.84, "Zr–Zr": 3.84, "Sc–Hf": 3.84, "Sc–Zr": 3.85, "Hf–Zr": 3.85}, "lowest_mixture_of_other_formulas": [{"formula": "ZrAs", "space_group": "P6_3/mmc", "share_of_atoms": 0.333, "formation_energy_eV_per_atom": -1.332, "structure_is_from": "the Materials Project"}, {"formula": "Sc3HfAs4", "space_group": "Cmmm", "share_of_atoms": 0.333, "formation_energy_eV_per_atom": -1.502, "structure_is_from": "Alexandria"}, {"formula": "HfZrAs2", "space_group": "P6_3mc", "share_of_atoms": 0.333, "formation_energy_eV_per_atom": -1.245, "structure_is_from": "OQMD"}], "energy_above_that_mixture_meV_per_atom": 41}, "notes_on_the_results": {"notes": ["Through its 6 As, Sc shares edges with 2 Sc, 4 Hf and 6 Zr, and corners with 6 Zr. Through its 6 As, Hf shares edges with 4 Sc, 2 Hf and 6 Zr, and corners with 6 Zr. Through its 6 As, Zr1 shares edges with 4 Sc, 2 Hf and 6 Zr, and corners with 6 Hf. Through its 6 As, Zr2 shares edges with 2 Sc, 4 Hf and 6 Zr, and corners with 6 Sc.", "The formation energy is relative to hcp Sc (ferromagnetic in r²SCAN, unlike the real metal; the moments lower that metal by about 40 meV per Sc atom), hcp Hf, ω-Zr (lower in r²SCAN than its usual form) and black As (not its usual form).", "No lower state came from starting with parallel or opposed spins."]}, "run_times": {"relaxation_and_ground_state": ["The learned potential PET-MAD, first guess at the structure, which DFT may not use (8 atoms): 13 s on 4 vCPUs (AMD EPYC).", "r²SCAN single point, 9 runs (8 atoms): from 10 s (224 k-points, light settings) to 23 s (224 k-points, spin-polarised, light settings) on 4 vCPUs (AMD EPYC), summing to 2.4 min.", "r²SCAN single point, 5 runs: from 9 s (8 atoms, 560 k-points) to 28 s (16 atoms, 120 k-points, spin-polarised, light settings) on 16 vCPUs, summing to 94 s.", "r²SCAN relaxation, 2 runs (8 atoms): 11 s (240 k-points, 5 steps) and 18 s (560 k-points, 4 steps) on 16 vCPUs (AMD EPYC).", "r²SCAN single point with band energies (8 atoms, 250 k-points, bands at 384 k-points): 13 s on 16 vCPUs (AMD EPYC).", "r²SCAN single point with density of states (8 atoms, 128 k-points, 1,024-point k-mesh for the density of states): 9 s on 16 vCPUs (AMD EPYC).", "r²SCAN+SOC single point with density of states (8 atoms, 128 k-points, 1,024-point k-mesh for the density of states): 44 s on 16 vCPUs (AMD EPYC).", "Together these used 61 vCPU-minutes."]}}